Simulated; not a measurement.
{"formula": "IrPdPt3", "space_group": "P-1", "property": "orbital make-up of the electronic states", "method": {"name": "r²SCAN, with Löwdin's projections of the states", "program": "our DFT code", "known_error": "In our tests on 61 crystals, our DFT code and VASP agreed within 0.05 eV on a centre and 1 point on a share nine times in ten, but another choice of orbitals often changes a share by 10 to 60% of itself, and typically moves a centre by 0.1 eV, or by 0.3 for an early metal's d and 0.7 for a metal's p."}, "notes": ["Our DFT code projects the states on free atoms' orbitals, made orthogonal by Löwdin's method, and our own script averages over energy, so counts and shares are approximate.", "A shell's centre is the mean energy of the middle 80% of its filled states, over all its element's atoms, and its marks are the means around their 10% and 90% points. Its count includes its share of the bonds, so a formally empty shell has one too.", "Energies are from the Fermi level, and states are counted down to −12 eV. A shell may have gaps between its marks, so its centre is a mean and needn't be a level. Weight in a distant band can pull a mark far out, and the centre too.", "Densities of states are of both spins, and are converged to about 5%, except beside narrow peaks and in dips. Those at the Fermi level are averaged over about 0.1 eV, so beside a steep edge they take in its tail.", "The rest of the states lies in shells that aren't named, such as most elements' outer s, or in no orbital, as between the atoms. Most metals' empty p shells aren't projected on, so their neighbours' counts and shares take in part of that weight.", "These states are calculated without spin–orbit coupling, which would split Ir 5d and Pt 5d."], "structure": {"cell": {"a": 4.777, "b": 4.803, "c": 7.317, "alpha": 109.18, "beta": 102.49, "gamma": 99.55}, "sites": [["Ir", "2i", 0.1409, 0.2952, 0.045], ["Pd", "2i", 0.3465, 0.6967, 0.4475], ["Pt", "2i", 0.0462, 0.1002, 0.3467], ["Pt", "2i", 0.2552, 0.4967, 0.7518], ["Pt", "2i", 0.4429, 0.8979, 0.1469]], "relaxed_in": "r²SCAN", "starting_structure": "a calculated one from the Alexandria database"}, "values": {"filled_shells": {"Ir 5d": {"electrons_per_atom": 7.8, "centre_eV": -3.47, "lower_mark_eV": -6.5, "upper_mark_eV": -0.6}, "Pd 4d": {"electrons_per_atom": 9.2, "centre_eV": -2.93, "lower_mark_eV": -5.5, "upper_mark_eV": -0.7}, "Pt 5d": {"electrons_per_atom": 8.9, "centre_eV": -3.6, "lower_mark_eV": -6.2, "upper_mark_eV": -0.8}}, "states_at_the_fermi_level_per_eV_per_atom": 1.52, "mean_states_per_eV_per_atom_in_ranges_from_the_fermi_level": {"−1.5 to 0 eV": 1.22, "−0.3 to 0 eV": 1.39, "0 to 0.3 eV": 1.4, "0 to 1.5 eV": 0.67}, "shares_at_the_fermi_level_percent": {"Pt 5d": 54, "Ir 5d": 26, "Pd 4d": 16, "the rest": 4}, "states_at_the_fermi_level_per_eV_per_atom_of_its_element": {"Ir 5d": 1.97, "Pd 4d": 1.22, "Pt 5d": 1.37}}, "ground_state": {"method": "r²SCAN", "program": "our DFT code", "energy_above_hull_meV_per_atom": 49, "magnetic_order": "none"}, "notes_on_the_results": {"notes": ["Within 1.5 eV of the Fermi level the density of states, per eV and atom and averaged over about 0.1 eV, is highest (1.52) at the Fermi level. Within 1.5 eV of the Fermi level it is lowest (0.26) at +1.35 eV."]}, "run_times": {"this_property": ["Our DFT code, r²SCAN single point with density of states (10 atoms, 384 k-points, 2,250-point k-mesh for the density of states): 91 s on 16 vCPUs (AMD EPYC)."]}}